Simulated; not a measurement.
{"material": "P-3m1 Sb₂Te(0001) on Fm-3m TiC(100)", "family": "joints between two conductors", "design": {"substrate": "TiC", "film": "Sb2Te", "fit": 1}, "method": "One abrupt interface between two stoichiometric slabs in vacuum, at 0 K, with the film strained to the substrate. Indices are on the axes of each space group's standard setting. Each crystal was relaxed beforehand in r²SCAN+rVV10 in VASP. The learned potential PET-MAD ranked its faces and endings, and with D3 chose the arrangement, and but for magnetic metals and some other magnets set the film's thinning and inner displacements and each slab's far face, which DFT holds as they are. r²SCAN+rVV10 in our DFT code (PAW, 480 eV, dipole correction) relaxed up to 6 Å on each side of the interface, and the same atoms of each slab alone, for up to three pairs of endings. The values are those of the pair with the highest work of separation less the cost of its two cuts, which is the potential's less what the bare slabs gain in DFT.", "check_against_measurements": {"summary": "The works were compared with published values for 30 pairs. The 6 pairs of solid elements, whose values rest on estimated surface energies, were 0.27 J/m² off (root mean square), but the 24 of a metal on a carbide, nitride or boride, mostly measured as liquid drops and then raised by 28% (the median by which the solid metals' calculated surface energies exceed their liquids' measured surface tensions), were 1.3 J/m² too high on average, and their differences hardly beat predicting none (1.15 against 1.26 J/m²). The work functions of 41 faces, nearly all of elements, were 0.31 eV off, and 0.11 eV too low on average. Works between other compounds, and the distance, are unchecked. About a fifth of the library was added after this comparison: most of its magnets, ordered alloys and semimetals, every crystal of over 24 atoms, and those with Pr, Nd or a noble gas.", "properties": {"work of separation": {"bar": "missed, with an error in a change of 1.18 J/m², against a bar of 0.45 and 1.44 for predicting no change", "least_change_taken_as_resolved": "1.45 J/m²"}, "contact potential": {"bar": "missed, with an error in a change of 0.41 eV, against a bar of 0.30 and 0.82 for predicting no change", "least_change_taken_as_resolved": "0.45 eV"}}}, "warnings": ["Nothing tests how far the two crystals would react in time, or whether this interface could be grown. Other faces, endings or oxygen contents can give very different values."], "caution": "Some of these results are doubtful; see the notes after them.", "substrate": {"formula": "TiC", "space_group": "Fm-3m", "lattice_lengths_A": [4.326, 4.326, 4.326], "face": "(100)", "cells_in_the_ending": 1, "outer_planes_before_relaxing": "TiC, TiC at 2.2 Å", "on_the_relaxed_bare_face": "each element's outermost atom lies at a depth of 0.0 Å for C and 0.1 Å for Ti", "bare_work_function_eV": 4.6}, "film": {"formula": "Sb2Te", "space_group": "P-3m1", "lattice_lengths_A": [4.316, 4.316, 17.768], "face": "(0001)", "cells_in_the_ending": 1, "outer_planes_before_relaxing": "Sb, Sb at 1.5 Å", "on_the_relaxed_bare_face": "each element's outermost atom lies at a depth of 0.0 Å for Sb and 8.1 Å for Te", "note": "The lattice lengths are the unstrained crystal's, and the bare levels the strained film's.", "bare_work_function_eV": 4.2}, "fit": "3 cells of Sb₂Te(0001) on 5 of TiC(100), with [11-20] along [001], in 46.8 Å² and 87 atoms; the film is strained by +0.2% and −3.5% in the plane and +2.7% along its normal", "values": {"work_of_separation_J_per_m2": 0.57, "shortest_distance_across_A": 2.31, "contact_potential_eV": -0.4}, "standard_errors": {}, "definitions": {"work_of_separation_J_per_m2": "The energy to part the interface into two relaxed slabs, with the film still strained.", "shortest_distance_across_A": "The shortest distance between an atom of the substrate and one of the film.", "contact_potential_eV": "The film's work function less the substrate's, on the bare faces that join."}, "search": ["the learned potential PET-MAD, with D3's dispersion, relaxed 32 placings of 2 pairs of endings, and has a work of separation of 0.90 J/m² for this one", "TiC ends, before relaxing and in one cell of its face, in TiC, TiC at 2.2 Å", "Sb₂Te ends, before relaxing and in one cell of its face, in Sb, Sb at 1.5 Å"], "other_endings": ["in the same DFT with Sb₂Te ending in Te, Sb at 1.7 Å, which ranks 0.13 J/m² behind: contact potential −0.36 eV and work of separation 0.44 J/m², with a bare work function of 4.24 eV for Sb₂Te and Te–C nearest across (its joined cell's furthest atom, of Te, moved 0.50 Å)"], "bonding": "shortest distance across 2.31 Å (Sb–C, the film's atom first); contacts within 1.17 times their covalent radii and 0.7 Å of both atoms' shortest: Sb–C 2.1 per nm² at 2.31 Å, Sb–Ti 4.3 per nm² at 2.90–2.98 Å", "structure": {"cell_A": [[3.059, 3.059, 0.0], [-9.177, 6.118, 0.0], [0.0, 0.0, 43.2]], "symbols": "Ti C Ti C Ti C Ti C Ti C Ti C Ti C Ti C Ti C Ti C Ti C Ti C Ti C Ti C Ti C Ti C Ti C Ti C Ti C Ti C Ti C Ti C Ti C Ti C Ti C Ti C Ti C Ti C Ti C Ti C Te Sb Te Sb Te Sb Sb Sb Sb Te Sb Te Sb Te Sb Sb Sb Sb Te Sb Te Sb Te Sb Sb Sb Sb", "substrate_atoms": 60, "positions_from_the_learned_potential_A": [[-4.59, 7.65, 7.28], [-6.12, 6.12, 7.18], [-6.12, 6.12, 9.37], [-4.59, 7.65, 9.35], [-4.59, 7.65, 11.51], [-6.12, 6.12, 11.5], [-6.12, 6.12, 13.66], [-4.59, 7.64, 13.67], [-4.59, 7.65, 15.81], [-6.11, 6.11, 15.85], [-6.15, 6.15, 17.91], [-4.58, 7.64, 17.98], [-1.53, 4.59, 7.28], [-3.06, 3.06, 7.18], [-3.06, 3.06, 9.37], [-1.53, 4.59, 9.35], [-1.53, 4.59, 11.51], [-3.06, 3.06, 11.5], [-3.06, 3.06, 13.66], [-1.53, 4.59, 13.67], [-1.52, 4.58, 15.81], [-3.06, 3.06, 15.84], [-3.02, 3.02, 17.89], [-1.54, 4.6, 17.98], [-4.59, 4.59, 7.28], [-3.06, 6.12, 7.18], [-3.06, 6.12, 9.37], [-4.59, 4.59, 9.35], [-4.59, 4.59, 11.51], [-3.06, 6.12, 11.5], [-3.06, 6.12, 13.66], [-4.59, 4.59, 13.69], [-4.59, 4.59, 15.78], [-3.06, 6.12, 15.85], [-3.06, 6.12, 17.9], [-4.59, 4.59, 18.12], [1.53, 1.53, 7.28], [3.06, 3.06, 7.18], [-0.0, 0.0, 9.37], [1.53, 1.53, 9.35], [1.53, 1.53, 11.51], [-6.12, 9.18, 11.5], [-9.18, 6.12, 13.66], [-7.65, 7.64, 13.67], [1.52, 1.54, 15.8], [-6.12, 9.17, 15.83], [-0.0, 0.0, 17.91], [1.52, 1.53, 18.0], [-1.53, 1.53, 7.28], [-0.0, 3.06, 7.18], [-0.0, 3.06, 9.37], [-1.53, 1.53, 9.35], [-1.53, 1.53, 11.51], [-0.0, 3.06, 11.5], [-0.0, 3.06, 13.66], [-1.53, 1.53, 13.67], [-1.52, 1.52, 15.8], [0.0, 3.06, 15.83], [0.0, 3.06, 17.92], [-1.53, 1.53, 18.0], [-4.06, 7.09, 36.02], [-6.41, 6.39, 34.32], [-5.71, 8.74, 32.32], [-3.98, 7.0, 30.36], [-6.34, 6.31, 28.64], [-5.7, 8.72, 25.98], [-3.98, 7.01, 24.44], [-6.31, 6.29, 22.09], [-5.68, 8.72, 20.68], [-3.04, 3.01, 36.02], [-2.33, 5.37, 34.32], [-4.69, 4.66, 32.32], [-2.96, 2.93, 30.36], [-2.26, 5.29, 28.64], [-4.68, 4.65, 25.98], [-2.99, 2.95, 24.38], [-2.22, 5.24, 22.08], [-4.57, 4.53, 20.35], [1.04, 1.99, 36.02], [-1.31, 1.29, 34.32], [-0.61, 3.64, 32.32], [1.12, 1.91, 30.36], [-1.24, 1.21, 28.64], [-0.6, 3.63, 25.98], [1.15, 1.88, 24.43], [-1.23, 1.19, 22.33], [-0.45, 3.47, 20.73]], "relaxed_positions_A": [[-4.59, 7.65, 7.28], [-6.12, 6.12, 7.18], [-6.12, 6.12, 9.37], [-4.59, 7.65, 9.35], [-4.59, 7.65, 11.51], [-6.12, 6.12, 11.5], [-6.12, 6.12, 13.66], [-4.59, 7.65, 13.67], [-4.59, 7.65, 15.8], [-6.12, 6.12, 15.84], [-6.14, 6.14, 17.89], [-4.58, 7.64, 17.99], [-1.53, 4.59, 7.28], [-3.06, 3.06, 7.18], [-3.06, 3.06, 9.37], [-1.53, 4.59, 9.35], [-1.53, 4.59, 11.51], [-3.06, 3.06, 11.5], [-3.05, 3.06, 13.66], [-1.53, 4.59, 13.67], [-1.52, 4.58, 15.8], [-3.06, 3.06, 15.84], [-3.04, 3.04, 17.89], [-1.53, 4.59, 17.98], [-4.59, 4.59, 7.28], [-3.06, 6.12, 7.18], [-3.06, 6.12, 9.37], [-4.59, 4.59, 9.35], [-4.59, 4.59, 11.51], [-3.06, 6.12, 11.5], [-3.06, 6.12, 13.66], [-4.59, 4.59, 13.69], [-4.59, 4.59, 15.77], [-3.06, 6.12, 15.84], [-3.06, 6.12, 17.89], [-4.59, 4.59, 18.08], [1.53, 1.53, 7.28], [3.06, 3.06, 7.18], [-0.0, 0.0, 9.37], [1.53, 1.53, 9.35], [1.53, 1.53, 11.51], [-6.12, 9.18, 11.5], [-9.18, 6.12, 13.66], [-7.65, 7.65, 13.67], [1.52, 1.54, 15.81], [-6.12, 9.18, 15.83], [0.0, -0.0, 17.93], [1.53, 1.52, 18.01], [-1.53, 1.53, 7.28], [-0.0, 3.06, 7.18], [-0.0, 3.06, 9.37], [-1.53, 1.53, 9.35], [-1.53, 1.53, 11.51], [-0.0, 3.06, 11.5], [-0.0, 3.06, 13.66], [-1.53, 1.53, 13.67], [-1.52, 1.52, 15.81], [0.0, 3.06, 15.83], [-0.01, 3.06, 17.94], [-1.54, 1.54, 18.01], [-4.03, 7.07, 36.25], [-6.39, 6.37, 34.54], [-5.69, 8.72, 32.55], [-3.95, 6.99, 30.59], [-6.32, 6.29, 28.87], [-5.67, 8.71, 26.21], [-3.96, 6.99, 24.67], [-6.32, 6.3, 22.13], [-5.73, 8.76, 20.77], [-3.02, 2.99, 36.25], [-2.31, 5.35, 34.54], [-4.67, 4.64, 32.55], [-2.93, 2.91, 30.59], [-2.24, 5.27, 28.87], [-4.65, 4.63, 26.21], [-2.95, 2.92, 24.62], [-2.25, 5.27, 22.14], [-4.59, 4.56, 20.38], [1.06, 1.97, 36.25], [-1.29, 1.27, 34.54], [-0.59, 3.62, 32.55], [1.15, 1.89, 30.59], [-1.22, 1.2, 28.87], [-0.58, 3.61, 26.21], [1.16, 1.88, 24.64], [-1.24, 1.21, 22.47], [-0.47, 3.49, 20.85]], "largest_force_eV_per_A": 0.033}, "notes_on_the_results": {"warnings": ["Sb₂Te has few states at its Fermi level, which its faces, strain or doping can therefore move, and it's calculated without spin–orbit coupling."]}, "run_times": ["structure search with the learned potential PET-MAD and D3 (87 atoms): 109 s on 16 vCPUs (AMD EPYC).", "r²SCAN+rVV10 relaxation of a slab in our DFT code, 5 runs (27 to 87 atoms): 16 to 159 s each on 16 vCPUs (AMD EPYC).", "r²SCAN+rVV10 single point of a slab in our DFT code, 2 runs (87 atoms): 205 to 299 s each on 60 vCPUs (Intel Xeon).", "r²SCAN+rVV10 single point of a slab in our DFT code, 3 runs (27 to 60 atoms): 82 to 165 s each on 16 vCPUs (AMD EPYC)."]}